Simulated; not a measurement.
{"formula": "C7H19Cl2IrOP2", "space_group": "Pc", "property": "Bader charges", "method": {"name": "r²SCAN+rVV10, with Bader's analysis of the density", "program": "our DFT code", "known_error": "In our tests on over 100 crystals, our DFT code's and VASP's mean charges of an element differed by 0.01 e in the median, and by about 0.3 e at most, in perchlorates, where our DFT code's match a calculation with all the electrons."}, "notes": ["Sites are numbered by element in the order of the structure's list, and are given only where an element's atoms differ by 0.05 e or more.", "A Bader charge is not an oxidation state: in a salt it's usually smaller, and in an alloy it also counts how the atoms share the space.", "Our own script averages the atoms' charges, and gives any maximum of the density on a bond between two like atoms of a non-metal or metalloid to those atoms.", "The values leave out spin–orbit coupling.", "The remaining notes are on the crystal's structure and ground state.", "In a crystal of molecules, the gap in r²SCAN+rVV10 was typically 35 to 45% narrower than by G₀W₀ in our tests.", "With spin–orbit coupling a gap in r²SCAN+rVV10 is usually too narrow, so it needn't be nearer the real one than the gap without."], "structure": {"cell": {"a": 6.319, "b": 13.048, "c": 9.786, "beta": 120.27}, "sites": [["Ir", "2a", -0.0017, 0.2441, 0.0008], ["H", "2a", 0.0281, 0.3489, 0.5759], ["H", "2a", 0.0454, 0.0521, 0.7445], ["H", "2a", 0.0447, 0.4762, 0.2569], ["H", "2a", 0.0423, 0.4924, 0.4362], ["H", "2a", 0.1735, 0.1718, 0.974], ["H", "2a", 0.2332, 0.1006, 0.4714], ["H", "2a", 0.2008, 0.2328, 0.4221], ["H", "2a", 0.2515, 0.0106, 0.6816], ["H", "2a", 0.2544, 0.2782, 0.7428], ["H", "2a", 0.298, 0.4623, 0.923], ["H", "2a", 0.4189, 0.1574, 0.4041], ["H", "2a", 0.5265, 0.3144, 0.6093], ["H", "2a", 0.5724, 0.1116, 0.069], ["H", "2a", 0.5626, 0.4289, 0.7173], ["H", "2a", 0.6276, 0.4296, 0.5597], ["H", "2a", 0.6923, 0.1989, 0.2284], ["H", "2a", 0.7277, 0.0627, 0.2662], ["H", "2a", 0.9342, 0.0264, 0.5406], ["H", "2a", 0.9587, 0.2249, 0.6184], ["C", "2a", 0.0594, 0.2957, 0.6705], ["C", "2a", 0.0658, 0.0031, 0.6614], ["C", "2a", 0.1001, 0.4733, 0.8584], ["C", "2a", 0.2366, 0.1571, 0.3906], ["C", "2a", 0.2606, 0.3157, 0.15], ["C", "2a", 0.6341, 0.3842, 0.6553], ["C", "2a", 0.722, 0.1248, 0.1895], ["P", "2a", 0.0067, 0.1289, 0.1877], ["P", "2a", 0.9493, 0.3508, 0.7929], ["O", "2a", 0.4256, 0.3597, 0.2477], ["Cl", "2a", 0.6665, 0.1404, 0.8052], ["Cl", "2a", 0.6983, 0.3556, 0.0257]], "relaxed_in": "r²SCAN+rVV10", "starting_structure": "a calculated one from the Open Quantum Materials Database"}, "values": {"mean_charges_e": {"Ir": 0.6, "H": 0.05, "C": -0.45, "P": 2.0, "O": -1.2, "Cl": -0.62}, "charges_of_unlike_sites_e": {"H1": 0.04, "H2": 0.07, "H3": 0.08, "H4": 0.04, "H5": -0.1, "H6": 0.06, "H7": 0.05, "H8": 0.06, "H9": 0.1, "H10": 0.08, "H11": 0.05, "H12": 0.06, "H13": 0.07, "H14": 0.08, "H15": 0.07, "H16": 0.07, "H17": 0.06, "H18": 0.05, "H19": 0.05, "C1": -0.7, "C2": -0.7, "C3": -0.72, "C4": -0.69, "C5": 1.04, "C6": -0.7, "C7": -0.71}, "mean_basin_volumes_Å3": {"Ir": 17.0, "H": 7.0, "C": 12.2, "P": 9.3, "O": 20.5, "Cl": 31.5}}, "ground_state": {"method": "r²SCAN+rVV10", "program": "our DFT code", "energy_above_hull_meV_per_atom": 44, "magnetic_order": "none"}, "notes_on_the_results": {"notes": ["The basins leave out 3% of the cell, where the density is under 0.001 electrons per bohr³."]}, "run_times": {"this_property": ["Our DFT code, r²SCAN+rVV10 single point with Bader charges (64 atoms, 60 k-points): 95 s on 16 vCPUs (Intel Xeon)."]}}